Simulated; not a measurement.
{"formula": "CsKMgF4", "space_group": "I4mm", "property": "spin–orbit splittings at the band edges", "method": {"name": "r²SCAN with spin–orbit coupling", "program": "dft", "known_error": "In our tests on 11 semiconductors with no atom heavier than tellurium, r²SCAN's split-off energies were typically 5% under the measured ones (in Carrier and Wei, arXiv:cond-mat/0403409), while its gaps are usually too narrow, and its spin splittings have had only one test against measurement (Sakano et al., arXiv:1205.3005)."}, "notes": ["The bands, and so the gap, were made self-consistent with spin–orbit coupling, with no atom moved.", "Coordinates of k are in the reciprocal axes of the conventional cell.", "The remaining notes are on the crystal's structure and ground state.", "The gap of a halide in r²SCAN is typically 25 to 35% too narrow, by our tests."], "values": {"r²SCAN_gap_without_the_coupling_eV": 6.78, "r²SCAN_gap_with_the_coupling_eV": 6.73, "valence_top_at": "zone-boundary point k = (0.5, 0.5, 0)", "conduction_bottom_at": "Γ", "valence_spin_splitting_meV": 0, "valence_spin_splitting_coefficient_α_eV_Å": "under 0.05", "conduction_spin_splitting_meV": 0, "conduction_spin_splitting_coefficient_α_eV_Å": 0.07}, "structure": {"cell": {"a": 4.067, "c": 14.489}, "sites": [["Cs", "2a", 0, 0, 0], ["K", "2a", 0, 0, 0.2872], ["Mg", "2a", 0, 0, 0.6603], ["F", "2a", 0, 0, 0.5239], ["F", "2a", 0, 0, 0.7972], ["F", "4b", 0, 0.5, 0.1632]], "relaxed_in": "r²SCAN", "starting_structure": "a calculated one from the Alexandria database"}, "ground_state": {"method": "r²SCAN", "program": "dft", "energy_above_hull_meV_per_atom": 24, "magnetic_order": "none"}, "notes_on_the_results": {"notes": ["Without the coupling, neither edge is a threefold level that lies clear of the other bands, so no split-off energy is given.", "Spins at the valence edge: the band's two branches lie within 1 meV of each other. Near the zone-boundary point k = (0.5, 0.5, 0) they have no splitting that is linear in k, or one with a coefficient under 0.05 eV Å. The fit gives about 0.014, which is too small to be resolved here.", "Spins at the conduction edge: the band's two branches lie within 1 meV of each other. Near Γ they part by 2αk, with a linear coefficient α of 0.07 eV Å across [0 0 1] and next to nothing along it. The spins circle round the point at right angles to k, in Rashba's pattern. Their component along any one axis makes up at most 50% of their squared length, with each direction of k weighted by its splitting squared. Rashba's pattern makes up 100% of the spins' squared length, with the same weights."]}, "run_times": {"this_property": ["r²SCAN+SOC single point with band energies (7 atoms, 72 k-points, with a search for the band edges over many further k-points): 6 s on 16 vCPUs (AMD EPYC)."]}}